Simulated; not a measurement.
{"formula": "Fe2RhPd5", "space_group": "Pbam", "property": "relaxed structure and formation energy", "method": {"name": "r²SCAN", "program": "dft", "known_error": "On magnetic metals in our tests, it missed measured formation enthalpies by 0.08 eV per atom and volumes by 2% on average. Its competing phases and elements may have used any of our builds. Put on one zero, their energies agreed within 0.13 meV per atom in nine of ten, but about one magnetic run in fifty ended in another state."}, "notes": ["A learned potential took the relaxation's first steps, and DFT finished it. No distortion of lower symmetry was looked for, except any that an order of spins or orbitals brings, so the crystal may be unstable against one.", "The hull is built from a list of measured and predicted phases of these elements, in the same method. Most of those were relaxed by a learned potential and then loosely by DFT, which in a few left the potential's cell as it was.", "In our tests the cohesive energies of 22 transition metals missed by 0.4 eV per atom on average, and a compound carries its elements' errors in proportion.", "The states at the Fermi level are averaged over about 0.1 eV.", "A label such as Pd1 counts that element's sites, in the structure's order.", "The formation energy is relative to ferromagnetic bcc Fe, fcc Rh and fcc Pd (ferromagnetic in r²SCAN, unlike the real metal; the moments lower that metal by about 10 meV per Pd atom).", "Our list of phases has no other structure of this formula, so none was compared.", "r²SCAN puts the magnetic metals Cr, Fe and Co too low in energy beside many of their compounds, so one that has been made can seem unstable, most of all where that element is among its competing phases. In our tests, the formation energies of CoSb, Co₂P, Zr₂Co, HfCo₂, FeGe, FeSi and Cr₃Si lay about 0.1 to 0.2 eV per atom above measured ones, but those of Pt's alloys with Cr or Fe (CrPt₃, FePt, FePt₃ and Fe₃Pt) lay about as far below.", "The calculation leaves out spin–orbit coupling, which is strong on Rh, and can change or remove the moments, and with them the order and any gap.", "r²SCAN can give a metal moments that are too large, or that the real one lacks, and can choose the wrong order."], "values": {"formation_energy_eV_per_atom": -0.129, "energy_above_hull_meV_per_atom": 31, "cohesive_energy_eV_per_atom": 4.54, "band_gap_eV": 0.0, "states_at_fermi_level_per_eV_per_atom": 0.57, "unenhanced_sommerfeld_coefficient_mJ_per_K2_per_mol_of_atoms": 1.34, "density_g_per_cm3": 10.87, "volume_Å3_per_atom": 14.26, "magnetic_order": "ferromagnetic", "kind_of_order_is_decided_in_this_method": true, "net_moment_μB_per_formula_unit": 9.63, "dimensions_of_bonding": 3, "is_polar": false, "nearest_neighbours_Å": {"Fe–Rh": 2.67, "Fe–Pd": 2.69, "Pd–Pd": 2.7}, "neighbours": {"Fe": "2 Rh at 2.67 Å and 10 Pd at 2.69 to 2.77 Å [cuboctahedron]", "Rh": "4 Fe at 2.67 Å and 8 Pd (2 at 2.72 and 6 at 2.73 Å) [cuboctahedron]", "Pd1": "6 Pd (4 at 2.70 and 2 at 2.74 Å), 4 Fe at 2.73 Å and 2 Rh at 2.73 Å [cuboctahedron]", "Pd2": "4 Fe (1 at 2.69, 1 at 2.70 and 2 at 2.77 Å), 6 Pd (2 at 2.70, 2 at 2.71 and 2 at 2.74 Å) and 2 Rh at 2.73 Å [cuboctahedron]", "Pd3": "7 Pd (2 at 2.71, 2 at 2.73 and 3 at 2.74 Å), 1 Rh at 2.72 Å and 4 Fe (2 at 2.72 and 2 at 2.74 Å) [cuboctahedron]"}, "shortest_distances_of_other_pairs_Å": {"Fe–Fe": 3.74, "Rh–Rh": 3.82}, "lowest_mixture_of_other_formulas": [{"formula": "Fe2Pd7", "space_group": "Fmmm", "share_of_atoms": 0.804, "formation_energy_eV_per_atom": -0.157, "structure_is_by_analogy": true}, {"formula": "FeRh", "space_group": "Pm-3m", "share_of_atoms": 0.125, "formation_energy_eV_per_atom": -0.235, "structure_is_from": "the Materials Project"}, {"formula": "FeRh7", "space_group": "Fm-3m", "share_of_atoms": 0.071, "formation_energy_eV_per_atom": -0.065, "structure_is_from": "Alexandria"}], "energy_above_that_mixture_meV_per_atom": 31}, "structure": {"cell": {"a": 5.464, "b": 10.92, "c": 3.824}, "sites": [["Fe", "4g", 0.2397, 0.1221, 0], ["Rh", "2b", 0, 0, 0.5], ["Pd", "2d", 0, 0.5, 0.5], ["Pd", "4g", 0.2458, 0.3757, 0], ["Pd", "4h", 0.0079, 0.7506, 0.5]], "relaxed_in": "r²SCAN", "before_relaxation": {"source": "a calculated one from the Alexandria database", "space_group": "Pbam", "cell": {"a": 5.506, "b": 11.012, "c": 3.852}, "sites": [["Fe", "4g", 0.2424, 0.1226, 0], ["Rh", "2b", 0, 0, 0.5], ["Pd", "2d", 0, 0.5, 0.5], ["Pd", "4g", 0.2495, 0.3762, 0], ["Pd", "4h", 0.0035, 0.7506, 0.5]]}}, "run_times": {"relaxation_and_ground_state": ["The learned potential PET-OMat, first guess at the structure, which DFT may not use (16 atoms): 13 s on 4 vCPUs (AMD EPYC).", "r²SCAN single point, 2 runs (16 atoms): 29 s (48 k-points, spin-polarised) and 38 s (210 k-points, light settings) on 4 vCPUs (Intel Xeon).", "r²SCAN single point, 21 runs (spin-polarised): from 14 s (16 atoms, 192 k-points, light settings) to 2.7 min (64 atoms, 60 k-points, light settings) on 16 vCPUs (Intel Xeon), summing to 18 min.", "r²SCAN relaxation, 2 runs (spin-polarised, 5 steps): 46 s (16 atoms, 180 k-points) and 85 s (32 atoms, 96 k-points) on 16 vCPUs (Intel Xeon).", "r²SCAN single point with band energies (16 atoms, 420 k-points, bands at 195 k-points, spin-polarised): 95 s on 16 vCPUs (Intel Xeon).", "Together these used 5.8 vCPU-hours."]}}